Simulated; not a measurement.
{"formula": "Rb2Pb2Ti2O7", "space_group": "P-3m1", "property": "relaxed structure and formation energy", "method": {"name": "r²SCAN", "program": "dft", "known_error": "On oxides and halides in our tests, it missed measured formation enthalpies by 0.07 eV per atom and volumes by 1% on average. Its competing phases and elements may have used any of our builds. Put on one zero, their energies agreed within 0.13 meV per atom in nine of ten, but about one magnetic run in fifty ended in another state."}, "notes": ["A learned potential took the relaxation's first steps, and DFT finished it. No distortion of lower symmetry was looked for, except any that an order of spins or orbitals brings, so the crystal may be unstable against one.", "The values with spin–orbit coupling rest on a further run, with no atom moved. All the others leave it out. In our tests on four compounds of Pb, formation energies lay 0.12 eV per atom below measured enthalpies on average without the coupling, and 0.03 below with it.", "The hull is built from a list of measured and predicted phases of these elements, in the same method. Most of those were relaxed by a learned potential and then loosely by DFT, which in a few left the potential's cell as it was.", "In our tests the cohesive energies of 22 transition metals missed by 0.4 eV per atom on average, and a compound carries its elements' errors in proportion.", "Without spin–orbit coupling, which lowers free atoms of Tl, Pb, Bi and Po, the cohesive energy is too high.", "A label such as O1 counts that element's sites, in the structure's order.", "The formation energy is relative to bcc Rb, fcc Pb, ω-Ti (lower in r²SCAN than its usual form) and O₂ molecules.", "Our list of phases has no other structure of this formula, so none was compared.", "In a wide-gap oxide of Ti, V, Nb, Ta, Mo or W, the gap in r²SCAN is typically 0 to 15% below the measured edge of absorption, by our tests.", "With spin–orbit coupling a gap in r²SCAN is usually too narrow, so it needn't be nearer the real one than the gap without."], "structure": {"cell": {"a": 6.017, "c": 8.226}, "sites": [["Rb", "2d", "1/3", "2/3", 0.413], ["Pb", "2d", "1/3", "2/3", 0.8672], ["Ti", "2c", 0, 0, 0.2243], ["O", "1a", 0, 0, 0], ["O", "6i", 0.1648, 0.8352, 0.7072]], "relaxed_in": "r²SCAN", "before_relaxation": {"source": "a guess, made by putting other elements into another crystal's structure, and relaxing or resizing it with learned potentials", "space_group": "P-3m1", "cell": {"a": 6.015, "c": 8.249}, "sites": [["Rb", "2d", "1/3", "2/3", 0.4095], ["Pb", "2d", "1/3", "2/3", 0.8654], ["Ti", "2c", 0, 0, 0.2247], ["O", "1a", 0, 0, 0], ["O", "6i", 0.1647, 0.8353, 0.7063]]}}, "values": {"formation_energy_eV_per_atom": -2.407, "energy_above_hull_meV_per_atom": 0, "cohesive_energy_eV_per_atom": 5.21, "band_gap_eV": 3.68, "gap_is_direct": false, "least_direct_gap_eV": 3.9, "density_g_per_cm3": 5.11, "volume_Å3_per_atom": 19.84, "magnetic_order": "none", "formation_energy_with_spin_orbit_eV_per_atom": -2.372, "band_gap_with_spin_orbit_eV": 3.56, "least_direct_gap_with_spin_orbit_eV": 3.58, "dimensions_of_bonding": 3, "is_polar": false, "nearest_neighbours_Å": {"Ti–O": 1.81, "Pb–O": 2.19, "Rb–O": 2.99}, "neighbours": {"Rb": "9 O (3 at 2.99 and 6 at 3.17 Å)", "Pb": "3 O at 2.19 Å [PbO₃ trigonal pyramid]", "Ti": "4 O (3 at 1.81 and 1 at 1.85 Å) [TiO₄ tetrahedron]", "O1": "2 Ti at 1.85 Å (180° apart)", "O2": "1 Ti at 1.81 Å, 1 Pb at 2.19 Å (Ti–O–Pb 125°) and 3 Rb (1 at 2.99 and 2 at 3.17 Å)"}, "shortest_distances_of_other_pairs_Å": {"Pb–Ti": 3.55, "Ti–Ti": 3.69, "Rb–Pb": 3.74, "Rb–Rb": 3.76, "Rb–Ti": 3.8}, "lowest_mixture_of_other_formulas": [{"formula": "Rb2Ti2O5", "space_group": "C2/m", "share_of_atoms": 0.692, "formation_energy_eV_per_atom": -2.904, "structure_is_by_analogy": true}, {"formula": "PbO", "space_group": "P4/nmm", "share_of_atoms": 0.308, "formation_energy_eV_per_atom": -1.248, "structure_is_from": "the Materials Project"}], "energy_above_that_mixture_meV_per_atom": -13}, "notes_on_the_results": {"notes": ["Through its 3 O, Pb shares corners with 3 Ti. Through its 4 O, Ti shares corners with 3 Pb and 1 Ti (Ti–O–Ti 180°). That count leaves out Rb.", "The relaxed crystal is itself among the listed phases, one built by analogy with a form of Rb₂Pb₂Ge₂O₇.", "No moments survive from a start with parallel spins.", "The band gap is indirect, from Γ to K. The least direct gap lies at Γ."]}, "run_times": {"relaxation_and_ground_state": ["The learned potential PET-MAD, first guess at the structure, which DFT may not use (13 atoms): 12 s on 4 vCPUs (AMD EPYC).", "r²SCAN single point, 3 runs (13 atoms): from 6 s (36 k-points) to 11 s (144 k-points) on 4 vCPUs (AMD EPYC), summing to 26 s.", "r²SCAN relaxation (13 atoms, 36 k-points, 5 steps): 9 s on 4 vCPUs (AMD EPYC).", "r²SCAN single point with band energies, 2 runs (13 atoms, 36 k-points): 6 s (bands at 8 k-points) and 17 s (bands at 47 k-points) on 4 vCPUs (AMD EPYC).", "r²SCAN+SOC single point with band energies, 2 runs (13 atoms, 36 k-points): 9 s (bands at 10 k-points) and 13 s (with a search for the band edges over many further k-points) on 16 vCPUs (AMD EPYC).", "Together these used 11 vCPU-minutes."]}}